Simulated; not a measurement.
{"formula": "CsCu3TiSe4", "space_group": "P2_1/m", "property": "band gap under pressure", "method": {"name": "r²SCAN+rVV10, from cells of slightly less and more volume with the shape and atoms relaxed, at 0 K", "program": "dft", "known_error": "In our tests of r²SCAN on nine mostly stiff crystals without moments, the gap's dE/d ln V was on average 1.0 eV from the measured one and its dE/dP 7 meV per GPa, though a soft crystal's error per GPa can be many times that."}, "notes": ["The remaining notes are on the crystal's structure and ground state.", "r²SCAN+rVV10 puts Cu's and Ag's filled d levels too high, so such a compound's gap is typically 0.6 to 1.1 eV too narrow, and can close."], "caution": "Some of these results are doubtful; see the notes after them.", "values": {"gap_slope_with_pressure_meV_per_GPa": null, "gap_slope_with_log_volume_eV": null, "least_direct_gap_slope_with_log_volume_eV": 0.93, "hydrostatic_bulk_modulus_GPa": 25.8}, "structure": {"cell": {"a": 5.773, "b": 7.68, "c": 10.146, "beta": 106.28}, "sites": [["Cs", "2e", 0.1988, 0.25, 0.3806], ["Cu", "2e", 0.6529, 0.25, 0.8032], ["Cu", "4f", 0.2814, 0.5103, 0.0026], ["Ti", "2e", 0.1467, 0.25, 0.7933], ["Se", "2e", 0.026, 0.25, 0.0067], ["Se", "2e", 0.8036, 0.25, 0.6042], ["Se", "4f", 0.3866, 0.5063, 0.7865]], "relaxed_in": "r²SCAN+rVV10", "starting_structure": "a calculated one from the Materials Project"}, "ground_state": {"method": "r²SCAN+rVV10", "program": "dft", "energy_above_hull_meV_per_atom": 0, "band_gap_eV": 1.42, "magnetic_order": "none"}, "notes_on_the_results": {"notes": ["With 2% less and more volume (steps of 0.02 in ln V), and the shape and atoms relaxed, the pressure changes by +0.55 and −0.48 GPa, which is a bulk modulus of 25.8 GPa. Each 1% of volume changes a by 0.04%, b by 0.36% and c by 0.55%, and the angles too.", "The r²SCAN+rVV10 gap changes by −32 meV when squeezed and by +15 meV when stretched. Those make no single slope, as the bottom of the conduction bands moves to another k-point when squeezed. The squeezed side alone gives a dE/d ln V of 1.58 eV and the stretched side 0.74, and neither counts as a result.", "The least direct gap changes by −21 meV when squeezed and by +17 meV when stretched, so its dE/d ln V is 0.93 eV and its dE/dP is −36.1 meV per GPa.", "A slope of under 1 eV in the volume is within the method's error, so even its sign is unsure.", "The remaining notes are on the crystal's structure and ground state.", "Learned potentials relaxed some other structures of this formula and put them higher, and DFT didn't calculate them, so one may still be lower."]}, "run_times": {"this_property": ["r²SCAN+rVV10 relaxation in a fixed cell, 7 runs (18 atoms, 90 k-points): from 22 s (3 steps) to 1.8 min (5 steps) on 16 vCPUs, summing to 6.5 min.", "r²SCAN+rVV10 single point with band energies, 3 runs (18 atoms, 24 k-points, bands at 59 k-points): 27 to 32 s each on 16 vCPUs (Intel Xeon), summing to 87 s.", "Together these used 2.1 vCPU-hours."]}}